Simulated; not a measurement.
{"formula": "Ca3Al3SbSi2O14", "space_group": "P321", "property": "Seebeck coefficient against doping and temperature", "of": {"carriers": "electrons"}, "method": {"name": "Boltzmann equation at a constant relaxation time, on r²SCAN's bands with spin–orbit coupling", "program": "The DFT code and BoltzTraP2 26.3.1", "known_error": "In our only tests with gaps over 1 eV in r²SCAN, on three oxides and TiCoSb, whose gaps reach 2.2 eV, it fell short of all 14 measured coefficients, typically by a third."}, "notes": ["BoltzTraP2 interpolated the bands from 52 k-points that symmetry leaves distinct, and misses further points near the edges by about 2 meV.", "Each mass is that of one parabolic band with as many electrons and the same conductivity or Seebeck coefficient.", "The values without an axis are for grains of all orientations side by side.", "While one sign of carrier conducts, the coefficient depends on how the relaxation time changes with energy, and not on its length. The second set of values has scattering in proportion to the density of states, which in doped crystals missed measurements by more, nearly always falling short, and sometimes had the wrong sign.", "The highest power factor is sought among the dopings of 10¹⁷ to 10²¹ per cm³ that give the coefficient the carriers' own sign, and leave the Fermi level within 0.5 eV of the gap.", "Doping only moves the Fermi level in the static crystal's bands, which is crude at 10²¹ per cm³. Phonon drag and polarons are left out, and whether the crystal can be so doped or so heated isn't calculated.", "The remaining notes are on the crystal's structure and ground state.", "The gap in r²SCAN is typically 20 to 30% too narrow, by our tests."], "caution": "Some of these results are doubtful; see the notes after them.", "values": {"net_doping_per_cm3": [1e+18, 1e+19, 1e+20, 1e+21], "seebeck_coefficient_microvolt_per_K": {"300 K": [-409, -218, -72, null], "600 K": [-500, -304, -130, null], "900 K": [-554, -357, -172, null]}, "seebeck_coefficient_with_scattering_by_density_of_states_microvolt_per_K": {"300 K": [-358, -173, -43, null], "600 K": [-448, -254, -86, null], "900 K": [-498, -302, -121, null]}, "seebeck_coefficient_by_axis_microvolt_per_K": {"a": {"300 K": [-409, -218, -71, null], "600 K": [-499, -304, -129, null], "900 K": [-552, -355, -170, null]}, "c": {"300 K": [-410, -219, -73, null], "600 K": [-502, -306, -131, null], "900 K": [-557, -360, -176, null]}}, "conductivity_over_relaxation_time_1e18_per_ohm_m_s": {"300 K": [0.052, 0.52, 4.9, null], "600 K": [0.05, 0.49, 4.7, null], "900 K": [0.047, 0.47, 4.4, null]}, "conductivity_over_relaxation_time_by_axis_1e18_per_ohm_m_s": {"a": {"300 K": [0.053, 0.52, 4.8, null], "600 K": [0.05, 0.49, 4.7, null], "900 K": [0.047, 0.46, 4.4, null]}, "c": {"300 K": [0.052, 0.52, 4.9, null], "600 K": [0.05, 0.5, 4.7, null], "900 K": [0.047, 0.47, 4.5, null]}}, "fermi_level_above_the_conduction_band_bottom_eV": {"300 K": [-0.06, 0.01, 0.14, null], "600 K": [-0.17, -0.05, 0.12, null], "900 K": [-0.31, -0.13, 0.09, null]}, "conductivity_mass_in_electron_masses": {"300 K": [0.54, 0.54, 0.58, null], "600 K": [0.57, 0.57, 0.6, null], "900 K": [0.6, 0.6, 0.64, null]}, "seebeck_mass_in_electron_masses": {"300 K": [0.52, 0.52, 0.53, null], "600 K": [0.53, 0.53, 0.54, null], "900 K": [0.53, 0.53, 0.54, null]}, "highest_power_factor_over_relaxation_time_1e10_W_per_m_K2_s": {"300 K": 2.9, "600 K": 7.9, "900 K": 13}, "doping_at_that_power_factor_per_cm3": {"300 K": 3e+19, "600 K": 9e+19, "900 K": 1e+20}, "seebeck_coefficient_at_that_power_factor_microvolt_per_K": {"300 K": -137, "600 K": -139, "900 K": -148}, "gap_of_these_bands_eV": 4.89}, "structure": {"cell": {"a": 8.019, "c": 4.92}, "sites": [["Ca", "3e", 0.4254, 0, 0], ["Al", "3f", 0.7441, 0, 0.5], ["Sb", "1a", 0, 0, 0], ["Si", "2d", "1/3", "2/3", 0.4586], ["O", "2d", "1/3", "2/3", 0.7836], ["O", "6g", 0.0928, 0.227, 0.7608], ["O", "6g", 0.1562, 0.6849, 0.323]], "relaxed_in": "r²SCAN", "starting_structure": "a calculated one from the Materials Cloud three-dimensional crystals database, as copied in the data set Massive Atomic Diversity"}, "ground_state": {"method": "r²SCAN", "program": "dft", "energy_above_hull_meV_per_atom": 3, "magnetic_order": "none"}, "notes_on_the_results": {"notes": ["The bands have a gap of 4.89 eV, against a gap of 4.89 eV without spin–orbit coupling.", "Within 0.3 eV of their bottom, the conduction bands have minima at Γ (one valley).", "A null Seebeck coefficient at one doping is where the Fermi level would lie over 0.5 eV beyond the gap, which wasn't calculated."]}, "run_times": {"this_property": ["r²SCAN+SOC single point with band energies, 3 runs (23 atoms, 36 k-points): from 15 s (bands at 3 k-points) to 50 s (bands at 58 k-points) on 16 vCPUs (AMD EPYC), summing to 98 s.", "BoltzTraP2, band interpolation and Boltzmann transport (23 atoms, 30 bands, 52 irreducible k-points): 8 s on 4 vCPUs (Intel Xeon).", "BoltzTraP2, band interpolation and search for valleys (23 atoms, 30 bands, 52 irreducible k-points): 2 s on 4 vCPUs (Intel Xeon).", "Together these used 27 vCPU-minutes."]}}